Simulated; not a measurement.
{"formula": "Ca2BiZnO5", "space_group": "Cmc2_1", "property": "Bader charges", "method": {"name": "r²SCAN, with Bader's analysis of the density", "program": "our DFT code", "known_error": "In our tests on over 100 crystals, our DFT code's and VASP's mean charges of an element differed by 0.01 e in the median, and by about 0.3 e at most, in perchlorates, where our DFT code's match a calculation with all the electrons."}, "notes": ["Sites are numbered by element in the order of the structure's list, and are given only where an element's atoms differ by 0.05 e or more.", "A Bader charge is not an oxidation state: in a salt it's usually smaller, and in an alloy it also counts how the atoms share the space.", "Our own script averages the atoms' charges, and gives any maximum of the density on a bond between two like atoms of a non-metal or metalloid to those atoms.", "The values leave out spin–orbit coupling.", "The remaining notes are on the crystal's structure and ground state.", "The gap of an oxide of Zn, Cd, In or tetravalent Sn in r²SCAN is often half the real one.", "r²SCAN can choose the wrong magnetic order, or give one to a crystal that really has none."], "caution": "The crystal's structure or ground state is in some doubt; see the notes after the results.", "values": {"mean_charges_e": {"Ca": 1.58, "Bi": 2.06, "Zn": 1.27, "O": -1.3}, "charges_of_unlike_sites_e": {"O1": -1.26, "O2": -1.26, "O3": -1.3, "O4": -1.24, "O5": -1.43}, "mean_basin_volumes_Å3": {"Ca": 12.0, "Bi": 16.0, "Zn": 11.1, "O": 14.6}}, "structure": {"cell": {"a": 3.333, "b": 13.504, "c": 11.01}, "sites": [["Ca", "4a", 0, 0.1179, 0], ["Ca", "4a", 0, 0.1185, 0.4881], ["Bi", "4a", 0, 0.2397, 0.7281], ["Zn", "4a", 0, 0.4921, 0.2563], ["O", "4a", 0, 0.0771, 0.7059], ["O", "4a", 0, 0.2687, 0.3737], ["O", "4a", 0, 0.2795, 0.0887], ["O", "4a", 0, 0.3896, 0.6536], ["O", "4a", 0, 0.4911, 0.9326]], "relaxed_in": "r²SCAN", "starting_structure": "a calculated one from the Alexandria database"}, "ground_state": {"method": "r²SCAN", "program": "our DFT code", "energy_above_hull_meV_per_atom": 106, "magnetic_order": "antiferromagnetic"}, "notes_on_the_results": {"notes": ["The remaining notes are on the crystal's structure and ground state.", "The ground state's band edges weren't searched for again with spin–orbit coupling, so its gap with that may be too wide.", "By the formula's charges, its Bi has a partly filled s shell, so in the real crystal those ions may split into two valences, and have no moments. In our tests the lowest forms of BaBiO₃, SrBiO₃ and BiO₂ had two Bi sites and no moments."]}, "run_times": {"this_property": ["Our DFT code, r²SCAN single point with Bader charges (36 atoms, 216 k-points, spin-polarised): 3.8 min on 16 vCPUs (AMD EPYC)."]}}